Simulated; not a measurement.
{"subject": "InGaZnO₄ with Tl on 6.25% of the Ga sites (7.7×10²⁰ cm⁻³)", "series": ["Dopants on 6.25% of the Ga sites of InGaZnO₄ (7.7×10²⁰ cm⁻³)", "Tl on Ga in InGaZnO₄"], "host": {"name": "InGaZnO₄", "space_group": "R3m", "conventional_vectors_ang": {"a": [-1.655, 2.867, 0.0], "b": [3.311, 0.0, 0.0], "c": [0.0, 0.0, -25.765]}, "about": "Its lattice was relaxed beforehand in our DFT code, with r²SCAN. It's a crystal with its Ga and Zn in separate layers. Real IGZO has those mixed, and in transistors is mostly amorphous.", "conduction_edge_at": "Γ", "valence_edge_at": "0.33 of the way from Γ to Z"}, "cell": {"about": "One neutral dopant in a periodic cell with the undoped lattice, so the dopants form an ordered array, all of them substitutional, with no pairs, clusters or compensating defects. It doesn't show whether so much can be dissolved, or how much of it would be active in a real sample. In particular, one neutral dopant can't form a negative DX centre by taking another's electron.", "formula": "Zn16In16Ga15O64Tl", "nearest_dopants_apart_ang": 11.5, "vectors_ang": [[-6.621, 3.823, 8.588], [6.621, 3.823, 8.588], [0.0, 7.646, -8.588]]}, "structure": {"method": "r²SCAN in VASP 6.6.1 (our patched build), on a k-mesh of 3×3×3, through Γ, with our own optimiser. PBEsol first relaxed 6 starts with no symmetry in a cell of 63 atoms: the dopant on its site, with its neighbours moved out or in, with a bond broken in either of two ways, and shaken. r²SCAN then relaxed the lowest few there, each with the symmetry that it nearly had, and the best once more with no symmetry and a bond stretched. The lowest, and up to three others that might be lower at this concentration, were then relaxed in this cell. A form with less symmetry is taken only if it's lower by about 0.03 eV. In r²SCAN, a dopant whose valence differs from the replaced atom's began with a moment, and unless one is given lost it, or was lower without it. A hybrid's own relaxation, which wasn't run, might trap a carrier that this leaves free.", "site": "Ga site, beside 5 O", "point_group": "3m", "keeps_the_site's_symmetry": true, "dopant's_move_ang": 0.04, "bonds_ang": ["O 2.127", "O 2.154", "O 2.154", "O 2.154", "O 2.156"], "the_replaced_atom's_bonds_ang": ["O 1.911", "O 1.911", "O 1.911", "O 1.954", "O 1.971"], "atoms_near_the_dopant_ang": ["Tl 0.000 0.000 0.000", "O 0.000 0.000 2.127", "O -1.866 1.077 -0.022", "O 0.000 -2.154 -0.022", "O 1.866 1.077 -0.022", "O 0.000 0.000 -2.156", "Zn -1.725 0.996 -2.517", "Zn 0.000 -1.992 -2.517", "Zn 1.725 0.996 -2.517", "Ga 1.684 2.929 0.037", "Ga -1.694 -2.923 0.037", "Ga -1.685 2.929 0.037", "Ga -3.379 -0.006 0.037", "Ga 1.694 -2.923 0.037", "Ga 3.379 -0.006 0.037", "In -1.676 0.968 3.111", "In 0.000 -1.935 3.111", "In 1.676 0.968 3.111", "O 0.000 3.831 0.023", "O -3.318 -1.916 0.023", "O 3.318 -1.916 0.023", "O 1.647 2.875 2.001", "O -1.667 -2.864 2.001", "O -1.647 2.875 2.001", "O -3.313 -0.012 2.001", "O 1.667 -2.864 2.001", "O 3.313 -0.012 2.001", "O 1.657 2.907 -1.950", "O -1.689 -2.888 -1.950", "O -1.657 2.907 -1.950", "O -3.345 -0.019 -1.950", "O 1.689 -2.888 -1.950", "O 3.345 -0.019 -1.950"]}, "lattice_strain": {"method": "r²SCAN in VASP 6.6.1 (our patched build): the doped cell's stress, less the undoped cell's and corrected for the plane waves' cutoff and the forces left on its atoms, over the host's stiffness. This is the strain that would free the cell, to first order, averaged over the dopant's orientations. It includes the free carriers' own effect. The bands below are at the undoped lattice, and the gap's further change is the undoped host's under this strain, in r²SCAN.", "known_error": "Against measured lattices, for 17 dopants in Si, Ge, diamond, GaAs, GaSb and two oxides, the median error in the strain over the dopants' density was 0.25 Å³, or 9%, with every sign right, which passed our check. In those oxides, Nb's in SrTiO₃ was 1% too large, and Sn's in In₂O₃ 37% too small. It has no layered host.", "mean_linear_strain_percent": 0.316, "by_axis_percent": {"across c": 0.387, "along c": 0.174}, "linear_strain_over_the_dopants'_density_ang3": 4.12, "gap's_further_change_eV": -0.033}, "bands": {"method": "Each method is a self-consistent run in VASP 6.6.1 (our patched build) on the structure above, with a Gaussian smearing of 0.08 eV and no spin–orbit coupling. Our own script unfolds its orbitals by projecting them on the host's Bloch states. A doped cell's band edge is where most of the weight of the host's edge state has gone, so the dopant's own states may lie in the gap beyond it. Where the dopant splits degenerate states, an edge or valley is the mean of those that fold onto one k-point of the cell. Changes are from the same cell with no dopant, and an edge's own shift is against the mean potential at the cores of the host's atoms beyond the dopant's neighbours. A share on an atom is that of the weight within all the atoms' spheres. Carriers count as free where over half of their orbital (or 35%, if that gives a whole number of them) lies on the host's few states nearest the edge, or nearly all on its nearest dozen, and the edge itself holds some. Two filled orbitals that share one such state evenly count as one. The plane waves reach 430 eV, with the PAW files Ga_d_GW, In_d_GW, O_GW, Tl_d_GW and Zn_GW. The array folds host states near the conduction edge onto each other, and the dopant's self-consistent potential mixes them. The scattering potential is the root-mean-square matrix element between those that first become nearly level, about 1.09 eV from the edge and 0.60 Å⁻¹ apart, times the cell's volume. Where a second band is nearly level at the same wavevector, the mean includes the element with it too, which may be zero by symmetry. In the Born approximation the rate of scattering between them goes as its square. It isn't a mobility, and says nothing of scattering between other states. It's left out where the dopant mixes them strongly with further levels.", "known_error": "For 11 isovalent dopants in tetrahedral hosts and In₂O₃, HSE06's change of gap, with the lattice free, always had the measured sign, and a median error of 0.02 eV, or 18% (15 to 34% in the meta-GGAs). It missed our check on the differences between one host's dopants. In our tests on F in ZnO and Al in Si, a cutoff of 620 eV with finer grids moved the meta-GGAs' change of gap, Fermi level and mass by at most 1%. For Al in 54 atoms of Si, a finer k-mesh moved HSE06's by 3%, 1% and under 1%. The array's shape matters. For 147 dopants in two shapes of cell, scaled to one concentration, r²SCAN's change of gap differed by a median of 0.012 eV (28% of it), and for one in ten by over 0.04 eV, or more than its own size. ", "r²SCAN, a meta-GGA": {"k_mesh": "3×3×3, through Γ", "spin": "It was run without spin.", "outcome": "It gives no free carriers.", "undoped_gap_eV": 1.746, "gap_change_eV": -0.117, "conduction_edge": {"shift_eV": -0.099, "weight_kept_percent": 97, "on_the_dopant_percent": 5.5}, "valence_edge": {"shift_eV": 0.017, "weight_kept_percent": 97, "on_the_dopant_percent": 0.1}, "gap_between_the_cell's_filled_and_empty_bands_at_the_k_points_run_eV": 1.629, "conduction_band_at_the_level_that_one_electron_for_each_dopant_would_reach": {"slope_over_the_undoped_band's": 0.97, "with_only_the_seven_nearest_put_down_to_the_array": 0.96, "with_the_array's_own_slowing": 0.85, "weight_kept_percent": 83, "on_the_dopant_percent": 11.0, "mostly_in_its_shell": "s", "on_the_replaced_atom_when_undoped_percent": 1.0}, "scattering_potential_for_electrons_eV_ang3": 190.0}, "TASK, a meta-GGA made for band gaps": {"k_mesh": "3×3×3, through Γ", "spin": "It was run without spin.", "outcome": "It gives no free carriers.", "undoped_gap_eV": 2.672, "gap_change_eV": -0.215, "conduction_edge": {"shift_eV": -0.195, "weight_kept_percent": 92, "on_the_dopant_percent": 11.0, "split_between": [{"shift_eV": -0.195, "weight_percent": 92}, {"shift_eV": 1.359, "weight_percent": 7}]}, "valence_edge": {"shift_eV": 0.019, "weight_kept_percent": 98, "on_the_dopant_percent": 0.1}, "gap_between_the_cell's_filled_and_empty_bands_at_the_k_points_run_eV": 2.457, "conduction_band_at_the_level_that_one_electron_for_each_dopant_would_reach": {"slope_over_the_undoped_band's": 0.89, "with_only_the_seven_nearest_put_down_to_the_array": 0.85, "with_the_array's_own_slowing": 0.57, "weight_kept_percent": 57, "on_the_dopant_percent": 25.0, "mostly_in_its_shell": "s", "on_the_replaced_atom_when_undoped_percent": 1.1}}, "LAK, a meta-GGA made for gaps and bonding": {"k_mesh": "3×3×3, through Γ", "spin": "It was run without spin.", "outcome": "It gives no free carriers.", "undoped_gap_eV": 1.978, "gap_change_eV": -0.128, "conduction_edge": {"shift_eV": -0.111, "weight_kept_percent": 97, "on_the_dopant_percent": 6.5}, "valence_edge": {"shift_eV": 0.017, "weight_kept_percent": 97, "on_the_dopant_percent": 0.1}, "gap_between_the_cell's_filled_and_empty_bands_at_the_k_points_run_eV": 1.85, "conduction_band_at_the_level_that_one_electron_for_each_dopant_would_reach": {"slope_over_the_undoped_band's": 0.96, "with_only_the_seven_nearest_put_down_to_the_array": 0.95, "with_the_array's_own_slowing": 0.82, "weight_kept_percent": 80, "on_the_dopant_percent": 13.0, "mostly_in_its_shell": "s", "on_the_replaced_atom_when_undoped_percent": 1.0}, "scattering_potential_for_electrons_eV_ang3": 220.0}, "no_result": {"HSE06": "It wasn't run in this cell."}, "agreement": "The methods agree on the number of free carriers. At the undoped lattice the gap narrows in r²SCAN, TASK and LAK."}, "run_times": ["PBEsol relaxation of a doped cell in VASP, 6 runs (63 atoms): 234 to 640 s each on 8 vCPUs (AMD EPYC).", "r²SCAN relaxation of a doped cell in VASP, 3 runs (63 to 112 atoms): 2,958 to 5,431 s each on 32 vCPUs (AMD EPYC, Intel Xeon).", "r²SCAN bands of the doped cell in VASP (112 atoms): 1,764 s on 32 vCPUs (AMD EPYC).", "r²SCAN bands of the undoped cell in VASP (112 atoms): 1,329 s on 32 vCPUs (Intel Xeon).", "TASK bands of the doped cell in VASP (112 atoms): 1,493 s on 32 vCPUs (AMD EPYC).", "TASK bands of the undoped cell in VASP (112 atoms): 3,031 s on 32 vCPUs (AMD EPYC).", "LAK bands of the doped cell in VASP (112 atoms): 1,533 s on 32 vCPUs (AMD EPYC).", "LAK bands of the undoped cell in VASP (112 atoms): 1,080 s on 32 vCPUs (Intel Xeon).", "r²SCAN stress of the doped cell in VASP (112 atoms): 2,269 s on 32 vCPUs (AMD EPYC).", "r²SCAN stress of the undoped cell in VASP (112 atoms): 1,818 s on 32 vCPUs (AMD EPYC)."]}